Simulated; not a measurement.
{"property": "capture of carriers at a defect's level", "host": "β-Si₃N₄", "formula": "Si3N4", "space_group": "P6_3/m", "defect": "a vacancy of Si next to an interstitial H", "symbol": "v_Si–H_i", "level": "(-1/-2)", "method": "Every value is calculated by DFT, and not measured, in our plane-wave PAW DFT code. Each is under its method's name: the screened hybrid HSE06; DD-r²SCAN, which is r²SCAN with a share of 1/ε∞ = 0.248 of unscreened exact exchange; the middle-range hybrid HISS; or plain r²SCAN, whose gap is too narrow. The cell has 168 sites, on r²SCAN's lattice, with one mean-value k-point and smooth cutoffs centred on 480 eV (HSE06 and HISS) and 510 eV (DD-r²SCAN and r²SCAN). Each charge's start came from a search of many sites, shapes and spins in r²SCAN and HSE06, on an earlier build, or from further HSE06 relaxations that bettered it. HSE06 relaxed those starts. To find two states that a downhill path joins, one charge's structure is then given the other charge and relaxed. Each method relaxed both states at those spins, and followed each along the line through the minima, with closed shells kept unpolarised. Lower electronic states were searched for at both minima's structures, and not at the other points. The points take a looser SCF tolerance than the default, which moved a test's energy by under 0.2 meV. Where the carrier leaves its orbital on the defect, the difference of the two curves is extended as a straight line. Levels have Kumagai and Oba's correction (Phys. Rev. B 89, 195205), and count from that method's own band edges. The ions beyond the cell are added, as a second vibration that a point charge displaces, to the relaxation energies, Huang–Rhys factors, light, barriers and cross-sections. Cross-sections follow Alkauskas, Yan and Van de Walle (Phys. Rev. B 90, 075202), on each method's anharmonic curves. All take HSE06's electron–phonon coupling with the bands within 26 meV of the edge, uncorrected for the cell's charge, and a point charge's Sommerfeld factor at HSE06's harmonic mean mass. That analysis is by our own code. There is no spin–orbit coupling, dispersion term, vibrational entropy or narrowing of the gap by vibrations.", "lab_check": {"result": "This kind missed most of the marks that were set before it was compared with measurements. Only its levels passed. The figures are HSE06's, mostly for Si, Ge and GaN, and no gate oxide or silicon nitride was checked.", "levels": "Passed in HSE06 and DD-r²SCAN, and missed in the other two. 55 of 57 were found, and missed by 0.13 eV on average (10% of the gap), and by up to 0.67. DD-r²SCAN's missed by 0.13, HISS's by 0.18 and r²SCAN's by 0.28. Differences within a host missed by 0.14 eV, which is 90% of their mean size, though those over 0.2 eV had the right sign in 93% of pairs. The only three in oxides (Ga₂O₃ and ZnO) were all about 0.4 eV too shallow (34 to 71% of their depth). HSE06's gaps of GaN and AlN are 8% too narrow, and the other hybrids' 5 to 16% too wide. Oxides' gaps may be further off.", "relaxation_energies": "Missed. 20 were too large by 0.17 eV on average (53% of the measured mean), as an offset and not a factor, and the other hybrids' were larger still. In GaN about 0.07 eV of that comes from how the measured ones are defined. Changes within a host were good to 28%, and those over 0.1 eV had the right sign in 96% of pairs. Ten phonon energies were 37% too low, largely as they leave out the ions beyond the cell.", "light": "Missed. All 16 energies were too low, by 0.45 eV on average (17%; DD-r²SCAN's missed by 12% and HISS's by 11%) and by up to 1.3 in ZnO, though changes over 0.2 eV within a host all had the right sign. Ten widths in GaN were within 11% on average, but their order was unreliable.", "cross_sections": "Missed badly. 30 of 44 got a value. The 16 that release under three times their relaxation energy were off by a median factor of 10, and by up to 10⁵. The other 14 were off by a median factor of about 6,000, and by up to 10¹⁰ or more, nearly all too low, as were all 7 at attractive centres.", "barriers": "Missed. The cross-sections' own had a value for only 11, which missed by 0.02 eV on average, or as much as their size. Of the 16 classical barriers on the curves, 8 were under 0.1 eV, and the rest were 0.12 to 2.3 eV. So a high barrier or a small cross-section here doesn't show that the real capture is slow."}, "known_error": "A random sample, of 69 levels of 25 defects, was repeated in HSE06 in a cell about twice as large, at one k-point. In gaps over 2 eV the levels moved by 0.3% of the gap on average, the relaxation energies by 1.5% of their mean and the barriers by 5% of theirs. In narrower gaps those were 1.3%, 7% and 27%, the last mostly in a few cases. Cross-sections typically moved under twofold, but at worst by over 10⁵ (in Ge). By the later, fuller set of those repeats, about one in nine distances between the minima, and one in seven Huang–Rhys factors, moved by 10% or more. Searching 26 crossings in all coordinates changed their barriers by about 20% of their mean, and lowered 5 by over 0.1 eV. In a small cell, VASP's HSE06 repeated 172 sums of the two relaxation energies to 0.3% of their mean in the wider gaps, and to 0.5% in the narrower. In one more it ended in another electronic state, and was 55% higher. A barrier that rests on an extended curve is rough. Searching 61 defects again, with three times the random moves, found a lower state at 7 of their 183 stable charges (4%).", "definitions": "Q is the mass-weighted distance along the straight line from the higher charge's minimum (x = 0) to the lower's (x = 1). A charge's relaxation energy is its energy at the other's structure above its own minimum. Its phonon energy is from the cell's curvature along Q about that minimum, and its Huang–Rhys factor counts the phonons in its relaxation. A barrier on the curves is the least classical energy at which the two states meet, with the carrier at its band's edge. Tunnelling or a crossing off the line can make a real activation energy far lower, and a repulsive centre's field adds to it. Marcus's is (released − λ)²/4λ, for the mean relaxation energy λ, where the two are within twofold. A capture is inverted if it releases more than the final charge's relaxation energy. Light's energies are vertical ones, between the level and that band's edge. They're given where they lie in the gap and both charges keep the carrier on the defect, and don't show that it glows. A width is at half height, for a Gaussian. It takes one vibration along the line for all those in the cell, and so is narrower than they would give wherever soft and stiff ones both take part. A cross-section is for direct capture by many phonons alone, into one final structure, and is the coefficient over √(3kT/m), with the density-of-states mass. It leaves out capture through excited or hydrogen-like states, other vibrations, Auger capture and light, so a real one can be far larger. The carrier is taken to be in its band, though many oxides trap holes by themselves. A host's atom between the sites, with an empty site beside it, has sometimes just swung aside by about 1 Å, with its bonds whole. A small v is a vacancy.", "notes_with_values_in_HSE06_unless_they_name_another_method": ["Some of these results are doubtful; see the notes after them."], "band_gap_eV": {"HSE06": 5.77, "DD-r²SCAN": 6.95, "HISS": 6.62, "r²SCAN": 4.99}, "level_above_valence_band_eV": {"HSE06": 0.65, "DD-r²SCAN": 0.79, "HISS": 2.18, "r²SCAN": 0.63}, "distance_between_the_minima_u½Å": {"HSE06": 0.71, "DD-r²SCAN": 0.76, "HISS": 1.24, "r²SCAN": 0.45}, "longest_move_of_an_atom_Å": {"HSE06": 0.09, "DD-r²SCAN": 0.09, "HISS": 0.25, "r²SCAN": 0.03}, "part_of_each_relaxation_energy_from_ions_beyond_the_cell_eV": 0.21, "states": [{"charge": -1, "net_spin_μB": 0, "structure_in_HSE06": "One H lies between the sites, with 1 N at 1.02 Å. A 4-fold site of Si is empty, 0.84 Å from the H.", "relaxation_energy_eV": {"HSE06": 0.39, "DD-r²SCAN": 0.42, "HISS": 0.99, "r²SCAN": 0.29}, "phonon_energy_meV": {"HSE06": 55, "DD-r²SCAN": 56, "HISS": 67, "r²SCAN": 58}, "Huang_Rhys_factor": {"HSE06": 4.9, "DD-r²SCAN": 5.4, "HISS": 13.0, "r²SCAN": 3.0}}, {"charge": -2, "net_spin_μB": 1, "structure_in_HSE06": "One H lies between the sites, with 1 N at 1.02 Å. A 4-fold site of Si is empty, 0.83 Å from the H.", "relaxation_energy_eV": {"HSE06": 0.43, "DD-r²SCAN": 0.52, "HISS": 1.04, "r²SCAN": 0.28}, "phonon_energy_meV": {"HSE06": 65, "DD-r²SCAN": 70, "HISS": 69, "r²SCAN": 59}, "Huang_Rhys_factor": {"HSE06": 5.0, "DD-r²SCAN": 6.0, "HISS": 14.0, "r²SCAN": 2.9}}], "electron_capture": {"reaction": "v_Si–H_i(-1) + e⁻ → v_Si–H_i(-2)", "centre": "repulsive", "energy_released_eV": {"HSE06": 5.12, "DD-r²SCAN": 6.16, "HISS": 4.45, "r²SCAN": 4.36}, "barrier_on_the_curves_eV": {"HSE06": "over 2.5", "DD-r²SCAN": "over 2.5", "HISS": "not found, as the level stops moving", "r²SCAN": "over 2.5"}, "Marcus's_barrier_eV": {"HSE06": "over 2.5", "DD-r²SCAN": "over 2.5", "HISS": "over 2.5", "r²SCAN": "over 2.5"}, "emitted_light_eV": {"HSE06": 4.68, "DD-r²SCAN": 5.65, "HISS": 3.41, "r²SCAN": 4.08}, "its_width_at_0_K_eV": {"HSE06": 0.47, "DD-r²SCAN": 0.52, "HISS": 0.66, "r²SCAN": 0.41}, "absorbed_light_that_frees_the_carrier_eV": {"HSE06": 5.51, "DD-r²SCAN": 6.58, "HISS": 5.44, "r²SCAN": 4.65}, "no_cross_section": "No usable electron–phonon coupling was obtained."}, "hole_capture": {"reaction": "v_Si–H_i(-2) + h⁺ → v_Si–H_i(-1)", "centre": "attractive", "energy_released_eV": {"HSE06": 0.65, "DD-r²SCAN": 0.79, "HISS": 2.18, "r²SCAN": 0.63}, "barrier_rests_on_an_extended_curve_in": "HISS", "barrier_on_the_curves_eV": {"HSE06": 0.05}, "Marcus's_barrier_eV": {"HSE06": 0.04, "DD-r²SCAN": 0.05, "HISS": 0.33, "r²SCAN": 0.1}, "emitted_light_eV": {"HSE06": 0.26, "DD-r²SCAN": 0.37, "HISS": 1.18, "r²SCAN": 0.34}, "its_width_at_0_K_eV": {"HISS": 0.63}, "absorbed_light_that_frees_the_carrier_eV": {"HSE06": 1.08, "DD-r²SCAN": 1.3, "HISS": 3.22, "r²SCAN": 0.91}, "no_cross_section": "No usable electron–phonon coupling was obtained."}, "agreement_between_methods": {"the_level_lies": {"in the gap's lower half": "HSE06, DD-r²SCAN, HISS and r²SCAN"}, "the_lower_barrier_on_the_curves_is": {"the hole's": "HSE06, DD-r²SCAN and r²SCAN"}, "the_electron's_capture_is": {"inverted": "HSE06, DD-r²SCAN, HISS and r²SCAN"}, "the_hole's_capture_is": {"inverted": "HSE06, DD-r²SCAN, HISS and r²SCAN"}, "range_of_λ_among_the_hybrids_as_percent_of_its_mean": 96}, "atoms_in_HSE06": {"orbital_that_takes_the_carrier": "By Löwdin's projections at x = 0.5 and one k-point, which can make like atoms differ, it has 32% on N2 (mostly p), 15% on N3 (mostly p) and 15% on N4 (mostly p), and 9% on the half of the atoms that is furthest from the defect.", "bonds_and_near_distances_that_change_most_Å_from_-1_to_-2": ["N3–N2 2.982 → 3.055", "N4–N2 2.982 → 3.054", "Si1–N3 1.664 → 1.625", "N4–Si2 1.663 → 1.625", "Si3–N3 1.672 → 1.634", "Si4–N4 1.672 → 1.634", "N4–N3 3.082 → 3.109", "Si1–N6 1.742 → 1.763", "N7–Si2 1.742 → 1.763"], "shortest_distances_between_a_vacancy's_neighbours_Å": ["N–N 2.89 → 2.91 (2.78 in the perfect crystal)", "N–N 2.98 → 3.00 (2.84 in the perfect crystal)", "N–N 2.98 → 3.00 (2.84 in the perfect crystal)", "N–N 2.98 → 3.05 (2.81 in the perfect crystal)", "N–N 2.98 → 3.05 (2.81 in the perfect crystal)", "N–N 3.08 → 3.11 (2.91 in the perfect crystal)"], "columns": "atom | place at x = 0, in Å from the defect's middle | move to x = 1, in Å | moments at x = 0 and 1, in μB | Bader charges likewise", "nearest_atoms": ["H1 | -0.38 -0.19 0.00 | 0.02 -0.02 0.00 | 0.00 0.00 | 0.49 0.50", "N1 | -1.33 -0.55 0.00 | 0.01 0.00 0.00 | 0.00 0.00 | -2.08 -2.09", "N2 | 0.08 1.97 0.00 | -0.07 0.06 0.00 | 0.00 0.65 | -1.86 -1.73", "N3 | 1.21 -0.32 -1.54 | 0.02 0.01 -0.01 | 0.00 0.05 | -2.00 -2.28", "N4 | 1.21 -0.32 1.54 | 0.02 0.01 0.01 | 0.00 0.05 | -2.00 -2.28", "Si1 | 0.38 0.18 -2.89 | 0.02 -0.01 0.03 | 0.00 0.00 | 3.19 3.19", "Si2 | 0.38 0.18 2.89 | 0.02 -0.01 -0.03 | 0.00 0.00 | 3.19 3.19", "Si3 | 2.76 -0.94 -1.46 | -0.02 0.01 0.01 | 0.00 0.01 | 3.18 3.18", "Si4 | 2.76 -0.94 1.46 | -0.02 0.01 -0.01 | 0.00 0.01 | 3.18 3.18", "N5 | 3.59 -0.46 0.00 | 0.03 -0.04 0.00 | 0.00 0.00 | -2.35 -2.39", "N6 | 0.18 1.91 -2.92 | -0.02 0.00 -0.01 | 0.00 0.00 | -2.39 -2.40", "N7 | 0.18 1.91 2.92 | -0.02 0.00 0.01 | 0.00 0.00 | -2.39 -2.40"]}, "curves_in_HSE06": {"columns": "x | Q in u½Å | the cell's energy in eV above its own minimum, of v_Si–H_i(-1) | of v_Si–H_i(-2). Brackets mark a point that the curve leaves out, as one charge's electrons are changing their state there or before it, and a dash one that wasn't obtained.", "points": ["-3.74 | -2.64 | 2.604 | 4.218", "-2.76 | -1.95 | 1.404 | 2.625", "-1.81 | -1.28 | 0.603 | 1.487", "-0.88 | -0.62 | 0.140 | 0.707", "0.00 | 0.00 | 0.000 | 0.226", "0.25 | 0.18 | 0.011 | 0.131", "0.50 | 0.35 | 0.046 | 0.060", "0.75 | 0.53 | 0.103 | 0.015", "1.00 | 0.71 | 0.184 | 0.000", "1.75 | 1.24 | 0.574 | 0.155", "2.47 | 1.75 | 1.169 | 0.615", "3.19 | 2.26 | (2.015) | 1.411", "3.93 | 2.78 | (3.199) | 2.610"]}, "host_crystal": {"primitive_cell_Å": ["0.0000 0.0000 -2.9061", "3.8027 -6.5865 0.0000", "-7.6055 0.0000 0.0000"], "supercell_matrix": [[0, 2, 1], [0, 1, -1], [-4, -1, 0]], "nearest_image_Å": 13.2, "means_over_directions_in_r²SCAN": {"optical_permittivity": 4.02, "static_permittivity": 7.75, "mean_longitudinal_optical_phonon_meV": 130}, "masses_of_one_band_and_valley_in_HSE06": {"electron": {"density_of_states": 0.71, "harmonic_mean": 0.47}, "hole": {"density_of_states": 1.0, "harmonic_mean": 0.96}}}, "notes_on_the_results": {"notes_with_values_in_HSE06_unless_they_name_another_method": ["This v_Si–H_i(-1) lies 1.77 eV above the lowest that was found at that charge, and so is metastable. The level between the two charges' lowest states is at 2.43 eV from the valence band's edge.", "At its own structure v_Si–H_i(-1) has a lower electronic state than the one whose values are given: by 0.69 eV in HSE06 (net spin 2 μB), 1.03 eV in DD-r²SCAN (net spin 2 μB) and 0.20 eV in r²SCAN (net spin 2 μB).", "At the other charge's structure v_Si–H_i(-1) has a lower electronic state than the one whose values are given: by 0.62 eV in HSE06 (net spin 2 μB), 0.95 eV in DD-r²SCAN (net spin 0 μB) and 0.23 eV in r²SCAN (net spin 2 μB).", "v_Si–H_i(-2) is never the lowest charge (a negative U), by at least 0.06 eV: -1 and -3 are equal at 2.37 eV from the valence band's edge.", "In HISS the level stops moving along the line before it reaches the conduction band. An excited state, which an extended curve may follow, or other motions could still take it there, so this doesn't show that electrons are captured slowly."]}, "run_times": ["HSE06 relaxation and search for lower electronic states in our DFT code, 4 runs (168 atoms): 16 to 58 s each on one H100.", "HSE06 in our DFT code: both charges' relaxations, the points of both curves, and the searches for lower electronic states (168 atoms): 213 s on one H100.", "HSE06 relaxation of the perfect supercell, and band edges in the primitive cell, in our DFT code (168 atoms): 27 s on one H200.", "HSE06 electron–phonon couplings with the band edges in our DFT code (168 atoms): 61 s on one H100.", "DD-r²SCAN in our DFT code: both charges' relaxations, the points of both curves, and the searches for lower electronic states (168 atoms): 262 s on one H100.", "DD-r²SCAN relaxation of the perfect supercell, and band edges in the primitive cell, in our DFT code (168 atoms): 17 s on one H200.", "HISS in our DFT code: both charges' relaxations, the points of both curves, and the searches for lower electronic states (168 atoms): 448 s on one H100.", "HISS relaxation of the perfect supercell, and band edges in the primitive cell, in our DFT code (168 atoms): 37 s on one H200.", "r²SCAN in our DFT code: both charges' relaxations, the points of both curves, and the searches for lower electronic states (168 atoms): 595 s on 32 vCPUs (Intel Xeon).", "r²SCAN relaxation of the perfect supercell, and band edges in the primitive cell, in our DFT code (168 atoms): 12 s on 32 vCPUs (AMD EPYC)."]}